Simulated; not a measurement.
{"formula": "Sr6(BP4O16)(PO4)", "space_group": "I-4c2", "property": "relaxed structure and formation energy", "method": {"name": "r²SCAN", "program": "dft", "known_error": "On oxides and halides in our tests, it missed measured formation enthalpies by 0.07 eV per atom and volumes by 1% on average. Its competing phases and elements may have used any of our builds. Put on one zero, their energies agreed within 0.13 meV per atom in nine of ten, but about one magnetic run in fifty ended in another state."}, "notes": ["A learned potential took the relaxation's first steps, and DFT finished it. No distortion of lower symmetry was looked for, except any that an order of spins or orbitals brings, so the crystal may be unstable against one.", "The hull is built from a list of measured and predicted phases of these elements, in the same method. Most of those were relaxed by a learned potential and then loosely by DFT, which in a few left the potential's cell as it was.", "A label such as Sr1 counts that element's sites, in the structure's order.", "Our list of phases has no other structure of this formula, so none was compared.", "The gap in r²SCAN is typically 20 to 30% too narrow, by our tests."], "structure": {"cell": {"a": 9.775, "c": 19.066}, "sites": [["Sr", "8e", 0.2209, 0.2209, 0.25], ["Sr", "16i", 0.0067, 0.3002, 0.0852], ["B", "4b", 0, 0, 0], ["P", "4c", 0, 0.5, 0.25], ["P", "16i", 0.0231, 0.2051, 0.9014], ["O", "16i", 0.0113, 0.3352, 0.4436], ["O", "16i", 0.0295, 0.3705, 0.7059], ["O", "16i", 0.0783, 0.0987, 0.9594], ["O", "16i", 0.0975, 0.1427, 0.3637], ["O", "16i", 0.1495, 0.2285, 0.8571]], "relaxed_in": "r²SCAN", "before_relaxation": {"source": "a measured one from the Crystallography Open Database", "space_group": "I-4c2", "cell": {"a": 9.784, "c": 19.013}, "sites": [["Sr", "8e", 0.2215, 0.2215, 0.25], ["Sr", "16i", 0.0034, 0.3003, 0.0847], ["B", "4b", 0, 0, 0], ["P", "4c", 0, 0.5, 0.25], ["P", "16i", 0.0224, 0.2052, 0.9011], ["O", "16i", 0.0053, 0.341, 0.4441], ["O", "16i", 0.0323, 0.3682, 0.7056], ["O", "16i", 0.0772, 0.1011, 0.9588], ["O", "16i", 0.101, 0.1478, 0.3642], ["O", "16i", 0.1456, 0.2268, 0.8544]]}}, "values": {"formation_energy_eV_per_atom": -3.043, "energy_above_hull_meV_per_atom": 7, "cohesive_energy_eV_per_atom": 5.88, "band_gap_eV": 5.48, "gap_is_direct": false, "least_direct_gap_eV": 5.5, "density_g_per_cm3": 3.69, "volume_Å3_per_atom": 14.23, "magnetic_order": "none", "dimensions_of_bonding": 3, "is_polar": false, "nearest_neighbours_Å": {"B–O": 1.46, "P–O": 1.51, "Sr–O": 2.43}, "neighbours": {"Sr1": "8 O at 2.45 to 2.97 Å", "Sr2": "8 O at 2.43 to 2.94 Å [1 more O at 3.18 Å]", "B": "4 O at 1.46 Å", "P1 and P2": "4 O at 1.51 to 1.61 Å", "O1": "1 P at 1.54 Å and 3 Sr (1 at 2.55, 1 at 2.64 and 1 at 2.73 Å)", "O2 and O5": "1 P at 1.51 to 1.55 Å and 3 Sr (1 at 2.43 to 2.45 and 2 at 2.73 to 2.97 Å)", "O3": "1 B at 1.46 Å, 1 P at 1.61 Å (B–O–P 128°) and 1 Sr at 2.55 Å", "O4": "1 P at 1.51 Å and 2 Sr at 2.58 and 2.60 Å"}, "shortest_distances_of_other_pairs_Å": {"Sr–Sr": 3.85}, "lowest_mixture_of_other_formulas": [{"formula": "Sr3(PO4)2", "space_group": "R-3m", "share_of_atoms": 0.406, "formation_energy_eV_per_atom": -3.162, "structure_is_from": "the Materials Project"}, {"formula": "Sr2P2O7", "space_group": "Pnma", "share_of_atoms": 0.344, "formation_energy_eV_per_atom": -3.023, "structure_is_from": "the Materials Project"}, {"formula": "SrBPO5", "space_group": "P3_221", "share_of_atoms": 0.25, "formation_energy_eV_per_atom": -2.907, "structure_is_from": "the Materials Project"}], "energy_above_that_mixture_meV_per_atom": 7}, "measured": ["Measured at 298 K: a = 9.784 Å and c = 19.013 Å (Shin et al., Acta Crystallographica C, 2005; COD 2014929). The relaxed volume is 0.1% larger. In the measured cell, the relaxed fractional coordinates put every atom within 0.09 Å of its measured place.", "Measured: density 3.691 g/cm³ (tetragonal, powder, X-ray density).", "Measured: density 3.683 g/cm³ (tetragonal, X-ray density).", "Measured: volume 14.22 Å³/atom (298 K, diffraction)."], "notes_on_the_results": {"notes": ["Through its 8 O, Sr1 shares faces with 2 Sr, edges with 2 Sr and 2 P, and corners with 4 Sr and 4 P. Through its 8 O, Sr2 shares a face with 1 Sr, edges with 4 Sr and 2 P, and corners with 2 Sr, 1 B and 4 P. Through its 4 O, B shares corners with 4 Sr and 4 P. Through its 4 O, P1 shares edges with 4 Sr, and corners with 4 Sr. Through its 4 O, P2 shares edges with 2 Sr, and corners with 5 Sr and 1 B.", "The formation energy is relative to fcc Sr (ferromagnetic in r²SCAN, unlike the real metal; the moments lower that metal by about 8 meV per Sr atom), α-rhombohedral B, black P (measured enthalpies usually start from red P or else from white P, which lies higher) and O₂ molecules.", "The relaxed crystal is itself among the listed phases, one from the Materials Project, and the Materials Project or the COD lists a sample in its space group.", "No moments survive from a start with parallel spins.", "The band gap is indirect, from the zone-boundary point k = (0, 0, 1) to Γ. The least direct gap lies at Γ. Here k is in the reciprocal axes of the conventional cell."]}, "run_times": {"relaxation_and_ground_state": ["The learned potential PET-MAD, first guess at the structure, which DFT may not use (64 atoms): 34 s on 4 vCPUs (Intel Xeon).", "r²SCAN single point, 2 runs (64 atoms): 23 s (16 k-points, spin-polarised) and 36 s (75 k-points) on 16 vCPUs (AMD EPYC).", "r²SCAN relaxation (64 atoms, 16 k-points, 6 steps): 29 s on 16 vCPUs (AMD EPYC).", "r²SCAN single point with band energies, 2 runs (64 atoms, 16 k-points): 32 s (bands at 12 k-points) and 53 s (bands at 32 k-points) on 16 vCPUs (AMD EPYC).", "Together these used 48 vCPU-minutes."]}}